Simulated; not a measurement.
{"property": "XPS core-level shifts at a defect", "host": "hexagonal La₂O₃", "formula": "La2O3", "space_group": "P-3m1", "defect": "N on a site of O", "symbol": "N_O(-1)", "charge": -1, "series": ["Core-level shifts of the host's atoms around a guest on a site of O in hexagonal La₂O₃"], "method": "Every value is calculated by DFT, and not measured, in the plane-wave PAW program VASP 6.6.1. The cell has 120 sites, on a lattice from r²SCAN in our DFT code, with one mean-value k-point, a cutoff of 410 eV and the PAW files La, N and O. The start is the lowest state of this charge in an earlier search of many sites, shapes and spins, in r²SCAN and HSE06. Its relaxation is in the meta-GGA r²SCAN, as a closed shell. That state's bonds, charges and core levels are used to choose at most three atoms, within 5.5 Å of the defect. On that structure, r²SCAN, the screened hybrid HSE06 and the GGA PBEsol give each one's binding energy as the difference of two total energies (ΔSCF), without and with a whole core hole. Its electron leaves the cell, the valence electrons relax, and the atoms and the other core electrons are held. The hole has no spin, and there is no spin–orbit coupling. Such an energy holds a constant of the PAW file, so only its shift is given, from a reference in the same supercell. Our own code aligns each cell with the perfect one by its far atoms' core levels, and takes out the potential of a charged defect's images, as Kumagai and Oba's point charges (Phys. Rev. B 89, 195205) in the crystal's calculated static permittivity. Bader charges are from critic2, with the smooth valence density summed in the whole density's basins, so they can differ from all-electron ones. The warm-ups start from neutral atoms' density, which in a charged cell draws a harmless warning from VASP's mixer (BRMIX).", "definitions": "A positive shift is to a higher binding energy. It's that between two peaks of one sample, with one Fermi level, in the limit of few defects. A defect that moves the Fermi level also moves all the peaks together, which isn't counted. A charged defect's own potential is counted, with no screening by free carriers or by a nearby defect of the other sign. The initial-state part is from the Kohn–Sham core level in the ground state, and the screening part is the rest, which is negative where the electrons screen the hole better than at the reference. The final state is the one that an SCF with a closed shell reached, and there are no satellites, widths or intensities. Few atoms lie beside a dilute defect, so a shift doesn't show that its peak could be seen. A small v is a vacancy.", "lab_check": "This method missed its lab check, whose mark was a mean miss of 25%. On 36 shifts of a host's atom with one or two known bonds changed, r²SCAN's mean miss was 0.63 eV, or 56% of the measured shifts' mean size (59% in HSE06 and 52% in PBEsol). Of the 34 that were measured at 0.3 eV or more, it gave 33 the right sign and 1 almost no shift, but it gave the smaller shift of Si–H in silicon the wrong sign. All are lines of O, C, Si, Ge or As, so no metal's line was checked, and none was measured at a lone defect in a bulk crystal. They are of the same bond at a surface, at an interface or in a film, where its strain, screening and charge differ. Our shift was too large in 13 of the 14 where our defect was charged (mostly O–H), and too small in 15 of the 22 where it was neutral. On 6 shifts between two forms of a guest, mostly in heavily doped or implanted samples, r²SCAN's mean miss was 2.55 eV (89%), with every sign right. Most of that miss is from two shifts in SiO₂ between forms of opposite charge, which it made about 2.5 times too large.", "known_error": "In our tests in r²SCAN, a cell about twice as large moved 35 shifts at 16 charged defects by a mean 0.02 eV (1.5% of their mean size) and at most 0.08, and 12 shifts at 6 neutral ones by a mean 0.04 eV (6%) and at most 0.15, at a deep defect in silicon. A cutoff of 600 eV with harder PAW files for the light elements moved 20 shifts by a mean 0.01 eV (0.7%). Like atoms' core levels in the perfect cells differ by up to 0.04 eV, and mostly by under 0.01, so a shift of under 0.1 eV means little. Searching 61 defects again, with three times the random moves, found a lower state at 7 of their 183 stable charges (4%).", "notes": ["N's own line isn't given, as this defect is the reference for N's other forms in this crystal."], "lines": [{"line": "O 1s", "atom": "O10", "which": "of the O at and around the defect, the one with the largest initial-state shift, which is on or near a site of its own, 3.2 Å from the nearest part of the defect", "neighbours_in_r²SCAN": "6 La at 2.65 to 2.81 Å and 1 N at 3.24 Å", "Bader_charge_in_r²SCAN_e": -1.44, "against": "the line of O on the same kind of site in the perfect crystal", "shift_eV": {"r²SCAN": -0.13, "HSE06": -0.14, "PBEsol": -0.13}, "shift_from_the_mean_line_of_all_its_sites_eV": {"r²SCAN": -0.39, "HSE06": -0.41, "PBEsol": -0.38}, "agreement_between_methods": "The three methods agree on the sign. They span 0.01 eV, or 8% of their mean size.", "parts_in_r²SCAN_eV": {"initial_state": -0.13, "screening": 0.0}, "alignment_and_images_included_in_r²SCAN_eV": -0.09, "reference_sites_in_r²SCAN": [{"is_this_atom's": true, "share": 0.33, "neighbours": "6 La at 2.73 Å", "Bader_charge_e": -1.44, "shift_from_the_mean_eV": -0.26}, {"share": 0.67, "neighbours": "4 La at 2.37 to 2.45 Å", "Bader_charge_e": -1.36, "shift_from_the_mean_eV": 0.13}]}], "structure_in_r²SCAN": {"shape": "One N lies on a 4-fold site of O, with 4 La at 2.33 to 2.39 Å and 3 O at 2.96 to 2.97 Å. The site of O that holds N is of kind 2 of 2, which has 4 La at 2.37 to 2.45 Å in the perfect crystal.", "largest_force_eV_per_Å": 0.03, "triplet_above_the_closed_shell_at_this_structure_and_k_point_eV": 3.66, "nearest_and_most_shifted_atoms": {"columns": "atom, x, y and z (Å from the defect's middle), Bader charge (e), and initial-state shift (eV; La 3d and O 1s) from its own site in the perfect crystal, or for one of the defect's own atoms from its reference", "rows": ["N1 0.000 0.000 0.000 -1.70 –", "La2 -1.946 -1.125 0.618 +2.01 -0.37", "La3 0.000 2.249 0.618 +2.01 -0.38", "La4 1.948 -1.124 0.618 +2.01 -0.38", "La5 -0.001 0.004 -2.388 +2.01 -0.31", "O6 2.003 -1.156 -1.854 -1.37 -0.12", "O7 -2.003 -1.157 -1.855 -1.37 -0.12", "O8 0.000 2.315 -1.853 -1.37 -0.12", "O9 2.049 1.186 2.204 -1.44 -0.13", "O10 -2.049 1.188 2.204 -1.44 -0.13", "O11 -0.002 -2.374 2.208 -1.44 -0.12", "La12 0.001 0.010 3.622 +2.08 +0.00", "O13 1.976 3.415 -0.023 -1.37 -0.11", "O14 1.969 -3.419 -0.022 -1.37 -0.11", "O15 -3.945 0.006 -0.023 -1.37 -0.09", "O16 3.946 0.007 -0.024 -1.37 -0.10", "La17 0.000 -4.545 0.646 +2.08 -0.14", "La18 -1.981 3.419 -2.467 +2.08 -0.13"]}, "primitive_cell_Å": ["3.9352 0.0000 0.0000", "-1.9676 3.4080 0.0000", "0.0000 0.0000 6.1270"], "supercell_matrix": [[2, 4, 0], [2, -2, 0], [-1, -2, -2]], "nearest_image_Å": 13.6}, "run_times": ["r²SCAN relaxation in VASP, with core levels and a triplet's single point (120 atoms): 3,384 s on 16 vCPUs (AMD EPYC).", "r²SCAN relaxation of the perfect cell in VASP, with core levels (120 atoms): 1,021 s on 16 vCPUs (AMD EPYC).", "r²SCAN single points without a core hole and with each, in VASP, from a semilocal warm-up, 2 runs (120 atoms): 2,306 to 2,496 s each on 16 vCPUs (AMD EPYC).", "HSE06 single point without a core hole, in VASP, from a semilocal warm-up, 2 runs (120 atoms): 1,325 to 1,659 s each on 16 vCPUs (Intel Xeon).", "HSE06 single point with a core hole, in VASP, from a semilocal warm-up, 3 runs (120 atoms): 1,027 to 2,354 s each on 16 vCPUs (AMD EPYC, Intel Xeon).", "PBEsol single points without a core hole and with each, in VASP, from a semilocal warm-up, 2 runs (120 atoms): 333 to 1,007 s each on 16 vCPUs (AMD EPYC).", "PBEsol single point without a core hole, in VASP, from a semilocal warm-up (120 atoms): 292 s on 16 vCPUs (AMD EPYC).", "r²SCAN single point in VASP, and its Bader charges in critic2, 2 runs (120 atoms): 481 to 503 s each on 16 vCPUs (AMD EPYC)."]}